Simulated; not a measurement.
{"property": "XPS core-level shifts at a defect", "host": "zinc-blende GaP", "formula": "GaP", "space_group": "F-43m", "defect": "O on a site of P next to an interstitial H", "symbol": "O_P–H_i(0)", "charge": 0, "series": ["Core-level shifts of O in zinc-blende GaP", "Core-level shifts of the host's atoms around a guest on a site of P next to an interstitial H in zinc-blende GaP"], "method": "Every value is calculated by DFT, and not measured, in the plane-wave PAW program VASP 6.6.1. The cell has 216 sites, on a lattice from r²SCAN in our DFT code, with one mean-value k-point, a cutoff of 410 eV, a finer grid for the density than usual and the PAW files Ga_GW, H, O and P_GW. The Ga that gets a hole has Ga_d_GW instead, whose d shell is in the valence, both with the hole and without, but not in the relaxation or the table of atoms. The start is the lowest state of this charge in an earlier search of many sites, shapes and spins, in r²SCAN and HSE06. Its relaxation is in the meta-GGA r²SCAN, as a closed shell. That state's bonds, charges and core levels are used to choose at most three atoms, within 5.5 Å of the defect. On that structure, r²SCAN, the screened hybrid HSE06 and the GGA PBEsol give each one's binding energy as the difference of two total energies (ΔSCF), without and with a whole core hole. Its electron leaves the cell, the valence electrons relax, and the atoms and the other core electrons are held. The hole has no spin, and there is no spin–orbit coupling. Such an energy holds a constant of the PAW file, so only its shift is given, from a reference in the same supercell. Our own code aligns each cell with the perfect one by its far atoms' core levels, and takes out the potential of a charged defect's images, as Kumagai and Oba's point charges (Phys. Rev. B 89, 195205) in the crystal's calculated static permittivity. Bader charges are from critic2, with the smooth valence density summed in the whole density's basins, so they can differ from all-electron ones. The warm-ups start from neutral atoms' density, which in a charged cell draws a harmless warning from VASP's mixer (BRMIX).", "definitions": "A positive shift is to a higher binding energy. It's that between two peaks of one sample, with one Fermi level, in the limit of few defects. A defect that moves the Fermi level also moves all the peaks together, which isn't counted. A charged defect's own potential is counted, with no screening by free carriers or by a nearby defect of the other sign. The initial-state part is from the Kohn–Sham core level in the ground state, and the screening part is the rest, which is negative where the electrons screen the hole better than at the reference. The final state is the one that an SCF with a closed shell reached, and there are no satellites, widths or intensities. Few atoms lie beside a dilute defect, so a shift doesn't show that its peak could be seen. A small v is a vacancy.", "lab_check": "This method missed its lab check, whose mark was a mean miss of 25%. On 36 shifts of a host's atom with one or two known bonds changed, r²SCAN's mean miss was 0.63 eV, or 56% of the measured shifts' mean size (59% in HSE06 and 52% in PBEsol). Of the 34 that were measured at 0.3 eV or more, it gave 33 the right sign and 1 almost no shift, but it gave the smaller shift of Si–H in silicon the wrong sign. All are lines of O, C, Si, Ge or As, so no metal's line was checked, and none was measured at a lone defect in a bulk crystal. They are of the same bond at a surface, at an interface or in a film, where its strain, screening and charge differ. Our shift was too large in 13 of the 14 where our defect was charged (mostly O–H), and too small in 15 of the 22 where it was neutral. On 6 shifts between two forms of a guest, mostly in heavily doped or implanted samples, r²SCAN's mean miss was 2.55 eV (89%), with every sign right. Most of that miss is from two shifts in SiO₂ between forms of opposite charge, which it made about 2.5 times too large.", "known_error": "In our tests in r²SCAN, a cell about twice as large moved 35 shifts at 16 charged defects by a mean 0.02 eV (1.5% of their mean size) and at most 0.08, and 12 shifts at 6 neutral ones by a mean 0.04 eV (6%) and at most 0.15, at a deep defect in silicon. A cutoff of 600 eV with harder PAW files for the light elements moved 20 shifts by a mean 0.01 eV (0.7%). Like atoms' core levels in the perfect cells differ by up to 0.04 eV, and mostly by under 0.01, so a shift of under 0.1 eV means little. Searching 61 defects again, with three times the random moves, found a lower state at 7 of their 183 stable charges (4%).", "notes": ["H has no core level.", "With one k-point, atoms that should be alike beside a deep defect in silicon can differ in their places and shifts, and the most shifted of them is the one given. This host has shown the same error.", "r²SCAN gives the Ga with one O at GaAs's neutral interstitial O a 2p shift of −0.21 eV, but the 3d shifts measured at oxidised GaAs have the other sign, at +0.45 and +1.0 eV (Landgren 1984, 10.1116/1.582823). That isn't in the lab check's score, as the number of O on those Ga is unsure.", "In our tests on a few gas molecules, the frozen core of this PAW file for P made P 2p shifts about 8% larger than all-electron ΔSCF's in PySCF."], "lines": [{"line": "O 1s", "atom": "O1", "which": "the defect's own O", "neighbours_in_r²SCAN": "3 Ga at 1.98 to 1.99 Å", "Bader_charge_in_r²SCAN_e": -1.16, "against": "the line of O_P(+1) in the same crystal", "shift_eV": {"r²SCAN": -0.64, "HSE06": -0.64, "PBEsol": -0.56}, "agreement_between_methods": "The three methods agree on the sign. They span 0.08 eV, or 13% of their mean size.", "parts_in_r²SCAN_eV": {"initial_state": -0.79, "screening": 0.15}, "alignment_and_images_included_in_r²SCAN_eV": -0.2, "reference_sites_in_r²SCAN": [{"neighbours": "3 Ga at 2.02 to 2.03 Å", "Bader_charge_e": -1.18}]}, {"line": "Ga 2p", "atom": "Ga6", "which": "the Ga whose bonds the defect changes most, or one of several such, which is on or near a site of its own, 2.0 Å from the nearest part of the defect", "neighbours_in_r²SCAN": "1 O at 1.99 Å and 3 P at 2.34 to 2.40 Å", "Bader_charge_in_r²SCAN_e": 1.02, "against": "the line of Ga in the perfect crystal", "shift_eV": {"r²SCAN": 0.38, "HSE06": 0.4, "PBEsol": 0.33}, "agreement_between_methods": "The three methods agree on the sign. They span 0.07 eV, or 19% of their mean size.", "parts_in_r²SCAN_eV": {"initial_state": 0.17, "screening": 0.21}, "alignment_and_images_included_in_r²SCAN_eV": -0.03, "reference_sites_in_r²SCAN": [{"neighbours": "4 P at 2.36 Å", "Bader_charge_e": 0.8}]}, {"line": "P 2p", "atom": "P7", "which": "of the P at and around the defect, the one with the largest initial-state shift, which is on or near a site of its own, 3.1 Å from the nearest part of the defect", "neighbours_in_r²SCAN": "4 Ga at 2.33 to 2.35 Å", "Bader_charge_in_r²SCAN_e": -0.8, "against": "the line of P in the perfect crystal", "shift_eV": {"r²SCAN": -0.13, "HSE06": -0.14, "PBEsol": -0.12}, "agreement_between_methods": "The three methods agree on the sign. They span 0.02 eV, or 15% of their mean size.", "parts_in_r²SCAN_eV": {"initial_state": -0.16, "screening": 0.03}, "alignment_and_images_included_in_r²SCAN_eV": -0.03, "reference_sites_in_r²SCAN": [{"neighbours": "4 Ga at 2.36 Å", "Bader_charge_e": -0.8}]}], "structure_in_r²SCAN": {"shape": "One O lies 0.92 Å from a 4-fold site of P, with 1 H at 1.97 Å and 3 Ga at 1.98 to 1.99 Å. One H lies between the sites, with 1 Ga at 1.53 Å. Those two atoms are 1.97 Å apart.", "largest_force_eV_per_Å": 0.03, "triplet_above_the_closed_shell_at_this_structure_and_k_point_eV": 2.08, "references": {"O_P(+1)": "One O lies 0.39 Å from a 4-fold site of P, with 3 Ga at 2.02 to 2.03 Å."}, "primitive_cell_Å": ["2.7260 -2.7260 0.0000", "-2.7260 0.0000 -2.7260", "2.7260 2.7260 0.0000"], "supercell_matrix": [[-3, -6, -3], [-3, 0, 3], [-3, 0, -3]], "nearest_image_Å": 16.4}, "run_times": ["r²SCAN relaxation in VASP, with core levels and a triplet's single point, 2 runs (216 to 217 atoms): 1,013 to 1,834 s each on 16 vCPUs (AMD EPYC, Intel Xeon).", "r²SCAN relaxation of the perfect cell in VASP, with core levels (216 atoms): 505 s on 16 vCPUs (AMD EPYC).", "r²SCAN single point in VASP, and its Bader charges in critic2, 3 runs (216 to 217 atoms): 823 to 1,117 s each on 16 vCPUs (AMD EPYC).", "r²SCAN single points without a core hole and with each, in VASP, from a semilocal warm-up, 5 runs (216 to 217 atoms): 912 to 1,372 s each on 16 vCPUs (AMD EPYC, Intel Xeon).", "HSE06 single point without a core hole, in VASP, from a semilocal warm-up, 5 runs (216 to 217 atoms): 2,041 to 3,249 s each on 16 vCPUs (AMD EPYC, Intel Xeon).", "HSE06 single point with a core hole, in VASP, from a semilocal warm-up, 6 runs (216 to 217 atoms): 1,848 to 2,905 s each on 16 vCPUs (AMD EPYC).", "PBEsol single points without a core hole and with each, in VASP, from a semilocal warm-up, 5 runs (216 to 217 atoms): 366 to 1,158 s each on 16 vCPUs (AMD EPYC, Intel Xeon).", "PBEsol single point without a core hole, in VASP, from a semilocal warm-up (216 atoms): 176 s on 16 vCPUs (Intel Xeon)."]}